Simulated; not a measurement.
{"formula": "CdSnSbAs", "space_group": "Cc", "property": "relaxed structure and formation energy", "method": {"name": "r²SCAN+rVV10", "program": "dft", "known_error": "On compounds with a large volume per atom in our tests, it missed measured formation enthalpies by 0.06 eV per atom and volumes by 1.7% on average."}, "notes": ["A learned potential took the relaxation's first steps, and DFT finished it. No distortion of lower symmetry was looked for, except any that an order of spins or orbitals brings, so the crystal may be unstable against one.", "The values with spin–orbit coupling rest on a further run, with no atom moved. All the others leave it out.", "The hull is built from a list of measured and predicted phases of these elements, in the same method. Most of those were relaxed by a learned potential and then loosely by DFT, which in a few left the potential's cell as it was.", "Our list of phases has no other structure of this formula, so none was compared."], "caution": "Some of these results are doubtful; see the notes after them.", "values": {"formation_energy_eV_per_atom": -0.107, "energy_above_hull_meV_per_atom": 10, "cohesive_energy_eV_per_atom": 2.77, "band_gap_eV": 0.0, "states_at_fermi_level_per_eV_per_atom": 0.003, "unenhanced_sommerfeld_coefficient_mJ_per_K2_per_mol_of_atoms": 0.006, "density_g_per_cm3": 5.72, "volume_Å3_per_atom": 31.06, "magnetic_order": "none", "formation_energy_with_spin_orbit_eV_per_atom": -0.107, "band_gap_with_spin_orbit_eV": 0.0, "states_at_fermi_level_with_spin_orbit_per_eV_per_atom": 0.001, "dimensions_of_bonding": 3, "is_polar": true, "nearest_neighbours_Å": {"Sn–As": 2.63, "Cd–As": 2.64, "Cd–Sb": 2.81}, "neighbours": {"Cd": "2 As at 2.64 and 2.65 Å and 2 Sb at 2.81 and 2.82 Å", "Sn": "2 As at 2.63 Å and 2 Sb at 2.81 Å", "Sb": "2 Cd at 2.81 and 2.82 Å and 2 Sn at 2.81 Å", "As": "2 Sn at 2.63 Å and 2 Cd at 2.64 and 2.65 Å [AsSn₂Cd₂ tetrahedron]"}, "lowest_mixture_of_other_formulas": [{"formula": "CdSnAs2", "space_group": "I-42d", "share_of_atoms": 0.5, "formation_energy_eV_per_atom": -0.181, "structure_is_from": "the Materials Project"}, {"formula": "CdSnSb2", "space_group": "I-42d", "share_of_atoms": 0.5, "formation_energy_eV_per_atom": -0.053, "structure_is_from": "the Materials Project"}], "energy_above_that_mixture_meV_per_atom": 10}, "structure": {"cell": {"a": 8.956, "b": 8.956, "c": 7.596, "beta": 125.35}, "sites": [["Cd", "4a", 0, 0.1384, 0], ["Sn", "4a", 0.0236, 0.3848, 0.5], ["Sb", "4a", 0.1387, 0.1235, 0.7504], ["As", "4a", 0.1379, 0.3772, 0.2497]], "relaxed_in": "r²SCAN+rVV10", "before_relaxation": {"source": "a calculated one from the Open Quantum Materials Database", "space_group": "Cc", "cell": {"a": 9.065, "b": 9.066, "c": 7.702, "beta": 125.6}, "sites": [["Cd", "4a", 0, 0.1359, 0], ["Sn", "4a", 0.0228, 0.3867, 0.5], ["Sb", "4a", 0.1365, 0.1249, 0.75], ["As", "4a", 0.1371, 0.3747, 0.2499]]}}, "notes_on_the_results": {"notes": ["The states at the Fermi level are averaged over about 0.1 eV. The mesh of k-points doesn't resolve so few, so they and the Sommerfeld coefficient are only rough.", "The formation energy is relative to hcp Cd, grey Sn, rhombohedral Sb and grey As.", "No moments survive from a start with parallel spins.", "Any gap is under 0.05 eV, as the valence and conduction bands touch or nearly do. They are at most 0.03 eV apart.", "With spin–orbit coupling any gap is at most 0.05 eV.", "Its bands, in r²SCAN+rVV10, touch or overlap only slightly, and that functional can close a real gap."]}, "run_times": {"relaxation_and_ground_state": ["The learned potential PET-MAD, first guess at the structure, which DFT may not use (8 atoms): 11 s on 4 vCPUs (Intel Xeon).", "r²SCAN+rVV10 single point, 4 runs (8 atoms): from 18 s (60 k-points, light settings) to 1.7 min (36 k-points, spin-polarised) on 4 vCPUs, summing to 3.2 min.", "r²SCAN+rVV10 single point (8 atoms, 6×6×6 k-mesh): 23 s on 16 vCPUs (AMD EPYC).", "r²SCAN+rVV10 relaxation (8 atoms, 75 k-points, 4 steps): 29 s on 16 vCPUs (AMD EPYC).", "r²SCAN+rVV10 single point with band energies (8 atoms, 100 k-points, bands at 145 k-points): 26 s on 16 vCPUs (AMD EPYC).", "r²SCAN+rVV10 single point with band energies, 3 runs (8 atoms, 100 k-points): from 24 s (bands at 15 k-points) to 53 s (bands at 6 k-points) on 4 vCPUs (AMD EPYC), summing to 2.1 min.", "r²SCAN+rVV10 single point with density of states (8 atoms, 75 k-points, 600-point k-mesh for the density of states): 20 s on 16 vCPUs (AMD EPYC).", "r²SCAN+rVV10+SOC single point with density of states (8 atoms, 75 k-points, 600-point k-mesh for the density of states): 3.2 min on 16 vCPUs (Intel Xeon).", "r²SCAN+rVV10+SOC single point with band energies (8 atoms, 75 k-points, bands at 11 k-points): 38 s on 16 vCPUs (AMD EPYC).", "Together these used 1.8 vCPU-hours."]}}